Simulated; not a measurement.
{"material": "amorphous Si₀.₆Sr₀.₄O₁.₆ on GaN", "family": "amorphous insulators on GaN and silicon carbide", "design": {"channel": "GaN", "host": "Si", "guest": "Sr", "share": 0.4, "nitrogen": 0}, "what": "one periodic stack of amorphous Si₀.₆Sr₀.₄O₁.₆ and GaN(0001), with two interfaces", "formula": "Ga120Sr18H18N120O81Si27", "method": "Quenched from the melt with the learned potential PET-MAD, and partly relaxed in r²SCAN with the channel's inner planes held. The barriers use this stack's line-up, HSE06 edges for the channel, and dielectric-dependent PBE0 edges for the vibrating glass. The channel is two mirrored halves, whose backs are capped with hydrogen and face each other across a gap.", "check_against_measurements": {"summary": "Barriers for holes were compared with 18 photoemission values from three groups, mostly of simple oxides on GaN. A change of insulator within one group's values was 0.63 eV off, against 1.03 eV for predicting no change, but among the metal oxides alone it was hardly better than predicting no change. Barriers for electrons failed the same check (1.6 eV off, no better than no change), and oxynitrides, the interface's own dipole and the other properties are unchecked.", "properties": {"barrier for holes": {"bar": "missed, with an error in a change of 0.63 eV, where 0.5 was allowed and predicting no change gives 1.03", "least_change_taken_as_resolved": "0.65 eV"}}, "failed": {"barrier for electrons": "an error in a change of 1.63 eV, against a bar of 0.50 and 1.60 for predicting no change"}}, "known_limit": "Against 12 measured cases on GaN and SiC, ten of this method's conduction edges were within about 0.8 eV, as often high as low. MgO's was about 3 eV too low, and that of an oxide of Al and Ti 1.5 eV too high. So a change in the barrier for electrons between insulators was no better than predicting none.", "caveats": ["By our own rule, a cell is partly crystallised if its cations' strongest Bragg peak is over half a perfect crystal's. Glassy ones have 0.15 to 0.4 of it, and some lie between.", "The hybrid's gaps of these glasses can miss those of real films by about 2 eV either way. Silica's is 9.9 eV against a measured 8.9 (Afanas'ev and Stesmans, 2000), and MgO's barriers on GaN are 2.3 eV for holes and 0.1 for electrons, against a measured 1.2 and 2.8 (Supardan and colleagues, 2019)."], "against_photoemission": "This very pair wasn't compared. In the check's SiO₂ on GaN, the barrier for holes is within 0.1 eV of the median of 2 series of measurements (whose values span 1.2 eV). This design may miss by another amount.", "quench_ps": 13.8, "partly_crystallised": false, "strongest_bragg_peak_of_the_cations": 0.182, "barriers_ev": {"electrons": 3.471, "holes": 1.091}, "r2scan_gap_at_one_k_point_ev": 1.766, "largest_force_left_ev_angstrom": 0.28, "structure_from_learned_potential": {"lattice_angstrom": [[9.567, 5.524, 0.0], [-9.567, 5.524, 0.0], [0.0, 0.0, 48.774]], "sites_fractional": [["Ga", 0.0071, 0.509, 0.5785], ["Ga", 0.165, 0.8361, 0.5734], ["Ga", 0.9983, 0.0008, 0.574], ["Ga", 0.1625, 0.3339, 0.574], ["Ga", 0.3328, 0.6749, 0.5761], ["Ga", 0.3288, 0.1643, 0.575], ["Ga", 0.4942, 0.4967, 0.5725], ["Ga", 0.662, 0.8258, 0.5762], ["Ga", 0.5014, 0.0005, 0.5756], ["Ga", 0.6669, 0.3338, 0.5747], ["Ga", 0.8345, 0.6695, 0.5742], ["Ga", 0.8321, 0.1691, 0.5734], ["N", 0.1665, 0.6697, 0.5615], ["N", 0.3363, 0.0024, 0.5623], ["N", 0.1645, 0.1682, 0.5616], ["N", 0.3308, 0.504, 0.5625], ["N", 0.5016, 0.8348, 0.5624], ["N", 0.4991, 0.3328, 0.5626], ["N", 0.6632, 0.6617, 0.5617], ["N", 0.8278, 0.9971, 0.563], ["N", 0.6648, 0.1687, 0.5613], ["N", 0.8354, 0.5004, 0.564], ["N", 0.9982, 0.836, 0.5599], ["N", 0.9982, 0.3388, 0.5623], ["Ga", 0.1662, 0.6665, 0.522], ["Ga", 0.3341, 0.0001, 0.5221], ["Ga", 0.1662, 0.1665, 0.5217], ["Ga", 0.3325, 0.5011, 0.5218], ["Ga", 0.5002, 0.8335, 0.5223], ["Ga", 0.5001, 0.3329, 0.5218], ["Ga", 0.6669, 0.6668, 0.5216], ["Ga", 0.8323, 0.999, 0.5222], ["Ga", 0.666, 0.1666, 0.5216], ["Ga", 0.8347, 0.5002, 0.5228], ["Ga", 0.0, 0.8338, 0.5211], ["Ga", 0.9997, 0.335, 0.5222], ["N", 0.0, 0.5, 0.5089], ["N", 0.1667, 0.8333, 0.5089], ["N", 0.0, 0.0, 0.5089], ["N", 0.1667, 0.3333, 0.5089], ["N", 0.3333, 0.6667, 0.5089], ["N", 0.3333, 0.1667, 0.5089], ["N", 0.5, 0.5, 0.5089], ["N", 0.6667, 0.8333, 0.5089], ["N", 0.5, 0.0, 0.5089], ["N", 0.6667, 0.3333, 0.5089], ["N", 0.8333, 0.6667, 0.5089], ["N", 0.8333, 0.1667, 0.5089], ["Ga", 0.0, 0.5, 0.4688], ["Ga", 0.1667, 0.8333, 0.4688], ["Ga", 0.0, 0.0, 0.4688], ["Ga", 0.1667, 0.3333, 0.4688], ["Ga", 0.3333, 0.6667, 0.4688], ["Ga", 0.3333, 0.1667, 0.4688], ["Ga", 0.5, 0.5, 0.4688], ["Ga", 0.6667, 0.8333, 0.4688], ["Ga", 0.5, 0.0, 0.4688], ["Ga", 0.6667, 0.3333, 0.4688], ["Ga", 0.8333, 0.6667, 0.4688], ["Ga", 0.8333, 0.1667, 0.4688], ["N", 0.1667, 0.6667, 0.4556], ["N", 0.3333, 1.0, 0.4556], ["N", 0.1667, 0.1667, 0.4556], ["N", 0.3333, 0.5, 0.4556], ["N", 0.5, 0.8333, 0.4556], ["N", 0.5, 0.3333, 0.4556], ["N", 0.6667, 0.6667, 0.4556], ["N", 0.8333, 1.0, 0.4556], ["N", 0.6667, 0.1667, 0.4556], ["N", 0.8333, 0.5, 0.4556], ["N", 0.0, 0.8333, 0.4556], ["N", 1.0, 0.3333, 0.4556], ["Ga", 0.1667, 0.6667, 0.4155], ["Ga", 0.3333, 1.0, 0.4155], ["Ga", 0.1667, 0.1667, 0.4155], ["Ga", 0.3333, 0.5, 0.4155], ["Ga", 0.5, 0.8333, 0.4155], ["Ga", 0.5, 0.3333, 0.4155], ["Ga", 0.6667, 0.6667, 0.4155], ["Ga", 0.8333, 1.0, 0.4155], ["Ga", 0.6667, 0.1667, 0.4155], ["Ga", 0.8333, 0.5, 0.4155], ["Ga", 0.0, 0.8333, 0.4155], ["Ga", 1.0, 0.3333, 0.4155], ["N", 0.0, 0.5, 0.4024], ["N", 0.1667, 0.8333, 0.4024], ["N", 0.0, 0.0, 0.4024], ["N", 0.1667, 0.3333, 0.4024], ["N", 0.3333, 0.6667, 0.4024], ["N", 0.3333, 0.1667, 0.4024], ["N", 0.5, 0.5, 0.4024], ["N", 0.6667, 0.8333, 0.4024], ["N", 0.5, 0.0, 0.4024], ["N", 0.6667, 0.3333, 0.4024], ["N", 0.8333, 0.6667, 0.4024], ["N", 0.8333, 0.1667, 0.4024], ["Ga", 0.0, 0.5, 0.3623], ["Ga", 0.1667, 0.8333, 0.3623], ["Ga", 0.0, 0.0, 0.3623], ["Ga", 0.1667, 0.3333, 0.3623], ["Ga", 0.3333, 0.6667, 0.3623], ["Ga", 0.3333, 0.1667, 0.3623], ["Ga", 0.5, 0.5, 0.3623], ["Ga", 0.6667, 0.8333, 0.3623], ["Ga", 0.5, 0.0, 0.3623], ["Ga", 0.6667, 0.3333, 0.3623], ["Ga", 0.8333, 0.6667, 0.3623], ["Ga", 0.8333, 0.1667, 0.3623], ["N", 0.1667, 0.6667, 0.3491], ["N", 0.3333, 1.0, 0.3491], ["N", 0.1667, 0.1667, 0.3491], ["N", 0.3333, 0.5, 0.3491], ["N", 0.5, 0.8333, 0.3491], ["N", 0.5, 0.3333, 0.3491], ["N", 0.6667, 0.6667, 0.3491], ["N", 0.8333, 1.0, 0.3491], ["N", 0.6667, 0.1667, 0.3491], ["N", 0.8333, 0.5, 0.3491], ["N", 0.0, 0.8333, 0.3491], ["N", 1.0, 0.3333, 0.3491], ["H", 0.3333, 1.0, 0.3282], ["H", 0.1667, 0.1667, 0.3282], ["H", 0.3333, 0.5, 0.3282], ["H", 0.5, 0.8333, 0.3282], ["H", 0.6667, 0.6667, 0.3282], ["H", 0.6667, 0.1667, 0.3282], ["H", 0.8333, 0.5, 0.3282], ["H", 0.0, 0.8333, 0.3282], ["H", 1.0, 0.3333, 0.3282], ["Ga", 0.0024, 0.5, 0.999], ["Ga", 0.1652, 0.8313, 0.0017], ["Ga", 0.999, 0.9946, 0.9996], ["Ga", 0.161, 0.3326, 0.9972], ["Ga", 0.334, 0.6664, 0.0002], ["Ga", 0.3346, 0.1653, 0.0054], ["Ga", 0.5002, 0.5014, 0.9986], ["Ga", 0.666, 0.832, 0.999], ["Ga", 0.4999, 0.9984, 0.0007], ["Ga", 0.6756, 0.3284, 0.9977], ["Ga", 0.8339, 0.6671, 0.9992], ["Ga", 0.8303, 0.1591, 0.0018], ["N", 0.1681, 0.6658, 0.0133], ["N", 0.3314, 0.9985, 0.0143], ["N", 0.1664, 0.1674, 0.0114], ["N", 0.3293, 0.4943, 0.0123], ["N", 0.5002, 0.8329, 0.0136], ["N", 0.5056, 0.3334, 0.0103], ["N", 0.667, 0.6643, 0.0129], ["N", 0.8344, 0.9939, 0.0133], ["N", 0.6648, 0.1636, 0.0142], ["N", 0.8349, 0.5, 0.0118], ["N", 0.9986, 0.8312, 0.0143], ["N", 0.9972, 0.3306, 0.013], ["Ga", 0.167, 0.666, 0.0532], ["Ga", 0.3332, 0.9985, 0.0543], ["Ga", 0.1649, 0.1671, 0.0531], ["Ga", 0.3325, 0.499, 0.0525], ["Ga", 0.5004, 0.8332, 0.0532], ["Ga", 0.5031, 0.3356, 0.0529], ["Ga", 0.6674, 0.667, 0.0527], ["Ga", 0.8329, 0.9983, 0.0532], ["Ga", 0.6663, 0.1666, 0.0535], ["Ga", 0.8341, 0.5005, 0.0523], ["Ga", 0.9992, 0.8327, 0.0535], ["Ga", 1.0, 0.3335, 0.0529], ["N", 0.0, 0.5, 0.0664], ["N", 0.1667, 0.8333, 0.0664], ["N", 0.0, 0.0, 0.0664], ["N", 0.1667, 0.3333, 0.0664], ["N", 0.3333, 0.6667, 0.0664], ["N", 0.3333, 0.1667, 0.0664], ["N", 0.5, 0.5, 0.0664], ["N", 0.6667, 0.8333, 0.0664], ["N", 0.5, 0.0, 0.0664], ["N", 0.6667, 0.3333, 0.0664], ["N", 0.8333, 0.6667, 0.0664], ["N", 0.8333, 0.1667, 0.0664], ["Ga", 0.0, 0.5, 0.1065], ["Ga", 0.1667, 0.8333, 0.1065], ["Ga", 0.0, 0.0, 0.1065], ["Ga", 0.1667, 0.3333, 0.1065], ["Ga", 0.3333, 0.6667, 0.1065], ["Ga", 0.3333, 0.1667, 0.1065], ["Ga", 0.5, 0.5, 0.1065], ["Ga", 0.6667, 0.8333, 0.1065], ["Ga", 0.5, 0.0, 0.1065], ["Ga", 0.6667, 0.3333, 0.1065], ["Ga", 0.8333, 0.6667, 0.1065], ["Ga", 0.8333, 0.1667, 0.1065], ["N", 0.1667, 0.6667, 0.1196], ["N", 0.3333, 1.0, 0.1196], ["N", 0.1667, 0.1667, 0.1196], ["N", 0.3333, 0.5, 0.1196], ["N", 0.5, 0.8333, 0.1196], ["N", 0.5, 0.3333, 0.1196], ["N", 0.6667, 0.6667, 0.1196], ["N", 0.8333, 1.0, 0.1196], ["N", 0.6667, 0.1667, 0.1196], ["N", 0.8333, 0.5, 0.1196], ["N", 0.0, 0.8333, 0.1196], ["N", 1.0, 0.3333, 0.1196], ["Ga", 0.1667, 0.6667, 0.1597], ["Ga", 0.3333, 1.0, 0.1597], ["Ga", 0.1667, 0.1667, 0.1597], ["Ga", 0.3333, 0.5, 0.1597], ["Ga", 0.5, 0.8333, 0.1597], ["Ga", 0.5, 0.3333, 0.1597], ["Ga", 0.6667, 0.6667, 0.1597], ["Ga", 0.8333, 1.0, 0.1597], ["Ga", 0.6667, 0.1667, 0.1597], ["Ga", 0.8333, 0.5, 0.1597], ["Ga", 0.0, 0.8333, 0.1597], ["Ga", 1.0, 0.3333, 0.1597], ["N", 0.0, 0.5, 0.1729], ["N", 0.1667, 0.8333, 0.1729], ["N", 0.0, 0.0, 0.1729], ["N", 0.1667, 0.3333, 0.1729], ["N", 0.3333, 0.6667, 0.1729], ["N", 0.3333, 0.1667, 0.1729], ["N", 0.5, 0.5, 0.1729], ["N", 0.6667, 0.8333, 0.1729], ["N", 0.5, 0.0, 0.1729], ["N", 0.6667, 0.3333, 0.1729], ["N", 0.8333, 0.6667, 0.1729], ["N", 0.8333, 0.1667, 0.1729], ["Ga", 0.0, 0.5, 0.213], ["Ga", 0.1667, 0.8333, 0.213], ["Ga", 0.0, 0.0, 0.213], ["Ga", 0.1667, 0.3333, 0.213], ["Ga", 0.3333, 0.6667, 0.213], ["Ga", 0.3333, 0.1667, 0.213], ["Ga", 0.5, 0.5, 0.213], ["Ga", 0.6667, 0.8333, 0.213], ["Ga", 0.5, 0.0, 0.213], ["Ga", 0.6667, 0.3333, 0.213], ["Ga", 0.8333, 0.6667, 0.213], ["Ga", 0.8333, 0.1667, 0.213], ["N", 0.1667, 0.6667, 0.2261], ["N", 0.3333, 1.0, 0.2261], ["N", 0.1667, 0.1667, 0.2261], ["N", 0.3333, 0.5, 0.2261], ["N", 0.5, 0.8333, 0.2261], ["N", 0.5, 0.3333, 0.2261], ["N", 0.6667, 0.6667, 0.2261], ["N", 0.8333, 1.0, 0.2261], ["N", 0.6667, 0.1667, 0.2261], ["N", 0.8333, 0.5, 0.2261], ["N", 0.0, 0.8333, 0.2261], ["N", 1.0, 0.3333, 0.2261], ["H", 0.3333, 1.0, 0.247], ["H", 0.1667, 0.1667, 0.247], ["H", 0.3333, 0.5, 0.247], ["H", 0.5, 0.8333, 0.247], ["H", 0.6667, 0.6667, 0.247], ["H", 0.6667, 0.1667, 0.247], ["H", 0.8333, 0.5, 0.247], ["H", 0.0, 0.8333, 0.247], ["H", 1.0, 0.3333, 0.247], ["O", 0.0353, 0.8236, 0.8148], ["O", 0.6695, 0.3021, 0.6154], ["Si", 0.4069, 0.2361, 0.9038], ["O", 0.2896, 0.587, 0.7579], ["Si", 0.9847, 0.2728, 0.7977], ["O", 0.6601, 0.1902, 0.8476], ["O", 0.9615, 0.1914, 0.6955], ["Si", 0.7651, 0.2151, 0.9457], ["O", 0.7194, 0.906, 0.8494], ["O", 0.4054, 0.4704, 0.7291], ["Sr", 0.7645, 0.3028, 0.6991], ["O", 0.6243, 0.505, 0.6184], ["O", 0.6347, 0.804, 0.9622], ["Si", 0.8302, 0.8878, 0.8667], ["Sr", 0.3288, 0.4639, 0.8896], ["Si", 0.805, 0.5112, 0.7457], ["O", 0.6874, 0.1411, 0.6577], ["O", 0.9801, 0.1487, 0.8204], ["O", 0.9907, 0.031, 0.8664], ["Si", 0.0751, 0.1758, 0.8478], ["O", 0.9941, 0.9871, 0.6124], ["Si", 0.4927, 0.6673, 0.9511], ["O", 0.7977, 0.9437, 0.6735], ["O", 0.4268, 0.1457, 0.8782], ["O", 0.2429, 0.1886, 0.9025], ["O", 0.54, 0.7552, 0.7301], ["O", 0.4374, 0.9395, 0.8533], ["Si", 0.7039, 0.6943, 0.7734], ["O", 0.747, 0.0085, 0.7235], ["O", 0.7582, 0.4654, 0.6624], ["O", 0.01, 0.9734, 0.9619], ["O", 0.4672, 0.0015, 0.9649], ["O", 0.8627, 0.7102, 0.6105], ["O", 0.4109, 0.5137, 0.6181], ["Si", 0.868, 0.0249, 0.7018], ["O", 0.4275, 0.1363, 0.8248], ["O", 0.0482, 0.5545, 0.6156], ["O", 0.2202, 0.5247, 0.6502], ["O", 0.7911, 0.8668, 0.8988], ["O", 0.1564, 0.4846, 0.916], ["Sr", 0.9642, 0.1448, 0.6452], ["O", 0.7549, 0.8589, 0.7658], ["Si", 0.0001, 0.8459, 0.6209], ["Si", 0.3347, 0.1991, 0.6437], ["O", 0.1508, 0.8832, 0.6986], ["O", 0.7235, 0.3178, 0.9617], ["O", 0.644, 0.1172, 0.9236], ["Si", 0.0639, 0.4046, 0.9421], ["O", 0.1046, 0.3088, 0.865], ["Sr", 0.7121, 0.3666, 0.8054], ["O", 0.2086, 0.7625, 0.6561], ["Si", 0.0099, 0.8317, 0.9508], ["O", 0.8706, 0.5554, 0.8337], ["Si", 0.4333, 0.606, 0.7462], ["Si", 0.6479, 0.8997, 0.7476], ["O", 0.7649, 0.6848, 0.8029], ["Si", 0.6764, 0.1566, 0.6256], ["Sr", 0.0316, 0.0034, 0.7844], ["Sr", 0.658, 0.0098, 0.8135], ["O", 0.6689, 0.3524, 0.7447], ["O", 0.4949, 0.289, 0.6542], ["Si", 0.6433, 0.3992, 0.6398], ["O", 0.0884, 0.4235, 0.8112], ["Si", 0.8882, 0.7044, 0.8263], ["O", 0.0091, 0.8344, 0.6543], ["Sr", 0.0075, 0.1004, 0.9207], ["O", 0.9533, 0.9464, 0.7131], ["Si", 0.3177, 0.7658, 0.8488], ["Sr", 0.342, 0.5451, 0.8099], ["Sr", 0.5642, 0.8622, 0.6583], ["Sr", 0.4255, 0.2792, 0.7486], ["Si", 0.1666, 0.8808, 0.666], ["O", 0.5896, 0.6475, 0.6608], ["O", 0.5009, 0.5289, 0.9615], ["O", 0.4969, 0.6662, 0.9182], ["Sr", 0.8003, 0.6836, 0.69], ["O", 0.3928, 0.9233, 0.9131], ["O", 0.862, 0.6945, 0.9612], ["O", 0.9102, 0.2951, 0.9275], ["O", 0.8561, 0.7622, 0.8556], ["Sr", 0.1618, 0.9384, 0.874], ["O", 0.3529, 0.6667, 0.9626], ["Si", 0.1121, 0.9686, 0.7224], ["O", 0.7437, 0.6257, 0.7479], ["O", 0.143, 0.8282, 0.9645], ["Sr", 0.1387, 0.7135, 0.7786], ["O", 0.876, 0.54, 0.7157], ["O", 0.8984, 0.5342, 0.7721], ["O", 0.2773, 0.1528, 0.7859], ["O", 0.2152, 0.1701, 0.8383], ["O", 0.8182, 0.1752, 0.6111], ["O", 0.258, 0.2927, 0.6529], ["O", 0.1449, 0.8611, 0.6096], ["O", 0.1426, 0.3346, 0.6114], ["Sr", 0.7063, 0.6219, 0.9178], ["O", 0.4368, 0.1719, 0.9318], ["Si", 0.2618, 0.42, 0.634], ["O", 0.5752, 0.9564, 0.7668], ["Si", 0.343, 0.2176, 0.8151], ["O", 0.0407, 0.5093, 0.962], ["O", 0.0399, 0.2339, 0.7703], ["O", 0.3877, 0.6747, 0.8596], ["O", 0.0268, 0.829, 0.9182], ["O", 0.2675, 0.0435, 0.6565], ["Si", 0.576, 0.6178, 0.6292], ["Si", 0.1917, 0.6422, 0.6329], ["Si", 0.4776, 0.0496, 0.9337], ["O", 0.2154, 0.1346, 0.7224], ["O", 0.0946, 0.8854, 0.75], ["O", 0.4466, 0.3819, 0.8132], ["O", 0.799, 0.1191, 0.9655], ["O", 0.8252, 0.2357, 0.797], ["O", 0.5328, 0.6185, 0.774], ["O", 0.5402, 0.0214, 0.6129], ["Si", 0.497, 0.1117, 0.8524], ["O", 0.3263, 0.7179, 0.6126], ["O", 0.2928, 0.7412, 0.8165], ["Sr", 0.2021, 0.7155, 0.9271], ["O", 0.333, 0.1966, 0.6111], ["Sr", 0.0125, 0.4707, 0.8557], ["Sr", 0.5723, 0.8804, 0.8913], ["Sr", 0.1505, 0.3313, 0.7292], ["O", 0.1808, 0.7274, 0.8676], ["O", 0.5097, 0.4005, 0.9003], ["O", 0.1196, 0.3141, 0.9595], ["O", 0.6274, 0.7646, 0.6126]]}, "structure_after_r2scan": {"lattice_angstrom": [[9.567, 5.524, 0.0], [-9.567, 5.524, 0.0], [0.0, 0.0, 48.774]], "sites_fractional": [["Ga", 0.0079, 0.5084, 0.5789], ["Ga", 0.1666, 0.8359, 0.5735], ["Ga", 0.9988, 0.9999, 0.5741], ["Ga", 0.1633, 0.3331, 0.5744], ["Ga", 0.3332, 0.6738, 0.5761], ["Ga", 0.3303, 0.1643, 0.5754], ["Ga", 0.4952, 0.4969, 0.5734], ["Ga", 0.6623, 0.8251, 0.5767], ["Ga", 0.501, 0.0, 0.5759], ["Ga", 0.6679, 0.3326, 0.5757], ["Ga", 0.8348, 0.6686, 0.5746], ["Ga", 0.8315, 0.1673, 0.5739], ["N", 0.1665, 0.669, 0.5616], ["N", 0.3366, 0.0024, 0.5622], ["N", 0.1655, 0.1676, 0.5618], ["N", 0.3316, 0.5029, 0.5626], ["N", 0.5023, 0.8346, 0.5626], ["N", 0.501, 0.3332, 0.563], ["N", 0.664, 0.6612, 0.5619], ["N", 0.8284, 0.9963, 0.563], ["N", 0.6654, 0.1685, 0.5615], ["N", 0.8358, 0.4993, 0.5643], ["N", 0.9989, 0.8352, 0.56], ["N", 0.9983, 0.3374, 0.5627], ["Ga", 0.1662, 0.6664, 0.5221], ["Ga", 0.3342, 0.0003, 0.5222], ["Ga", 0.1664, 0.1665, 0.5219], ["Ga", 0.3327, 0.501, 0.5221], ["Ga", 0.5004, 0.8337, 0.5225], ["Ga", 0.5005, 0.3331, 0.5221], ["Ga", 0.6669, 0.6666, 0.5219], ["Ga", 0.8322, 0.9988, 0.5224], ["Ga", 0.666, 0.1667, 0.5219], ["Ga", 0.8346, 0.4999, 0.523], ["Ga", 0.0, 0.8337, 0.5212], ["Ga", 0.9997, 0.3349, 0.5225], ["N", 0.0, 0.5, 0.5089], ["N", 0.1667, 0.8333, 0.5089], ["N", 0.0, 0.0, 0.5089], ["N", 0.1667, 0.3333, 0.5089], ["N", 0.3333, 0.6667, 0.5089], ["N", 0.3333, 0.1667, 0.5089], ["N", 0.5, 0.5, 0.5089], ["N", 0.6667, 0.8333, 0.5089], ["N", 0.5, 0.0, 0.5089], ["N", 0.6667, 0.3333, 0.5089], ["N", 0.8333, 0.6667, 0.5089], ["N", 0.8333, 0.1667, 0.5089], ["Ga", 0.0, 0.5, 0.4688], ["Ga", 0.1667, 0.8333, 0.4688], ["Ga", 0.0, 0.0, 0.4688], ["Ga", 0.1667, 0.3333, 0.4688], ["Ga", 0.3333, 0.6667, 0.4688], ["Ga", 0.3333, 0.1667, 0.4688], ["Ga", 0.5, 0.5, 0.4688], ["Ga", 0.6667, 0.8333, 0.4688], ["Ga", 0.5, 0.0, 0.4688], ["Ga", 0.6667, 0.3333, 0.4688], ["Ga", 0.8333, 0.6667, 0.4688], ["Ga", 0.8333, 0.1667, 0.4688], ["N", 0.1667, 0.6667, 0.4556], ["N", 0.3333, 1.0, 0.4556], ["N", 0.1667, 0.1667, 0.4556], ["N", 0.3333, 0.5, 0.4556], ["N", 0.5, 0.8333, 0.4556], ["N", 0.5, 0.3333, 0.4556], ["N", 0.6667, 0.6667, 0.4556], ["N", 0.8333, 1.0, 0.4556], ["N", 0.6667, 0.1667, 0.4556], ["N", 0.8333, 0.5, 0.4556], ["N", 0.0, 0.8333, 0.4556], ["N", 1.0, 0.3333, 0.4556], ["Ga", 0.1667, 0.6667, 0.4155], ["Ga", 0.3333, 1.0, 0.4155], ["Ga", 0.1667, 0.1667, 0.4155], ["Ga", 0.3333, 0.5, 0.4155], ["Ga", 0.5, 0.8333, 0.4155], ["Ga", 0.5, 0.3333, 0.4155], ["Ga", 0.6667, 0.6667, 0.4155], ["Ga", 0.8333, 1.0, 0.4155], ["Ga", 0.6667, 0.1667, 0.4155], ["Ga", 0.8333, 0.5, 0.4155], ["Ga", 0.0, 0.8333, 0.4155], ["Ga", 1.0, 0.3333, 0.4155], ["N", 0.0, 0.5, 0.4024], ["N", 0.1667, 0.8333, 0.4024], ["N", 0.0, 0.0, 0.4024], ["N", 0.1667, 0.3333, 0.4024], ["N", 0.3333, 0.6667, 0.4024], ["N", 0.3333, 0.1667, 0.4024], ["N", 0.5, 0.5, 0.4024], ["N", 0.6667, 0.8333, 0.4024], ["N", 0.5, 0.0, 0.4024], ["N", 0.6667, 0.3333, 0.4024], ["N", 0.8333, 0.6667, 0.4024], ["N", 0.8333, 0.1667, 0.4024], ["Ga", 0.0, 0.5, 0.3623], ["Ga", 0.1667, 0.8333, 0.3623], ["Ga", 0.0, 0.0, 0.3623], ["Ga", 0.1667, 0.3333, 0.3623], ["Ga", 0.3333, 0.6667, 0.3623], ["Ga", 0.3333, 0.1667, 0.3623], ["Ga", 0.5, 0.5, 0.3623], ["Ga", 0.6667, 0.8333, 0.3623], ["Ga", 0.5, 0.0, 0.3623], ["Ga", 0.6667, 0.3333, 0.3623], ["Ga", 0.8333, 0.6667, 0.3623], ["Ga", 0.8333, 0.1667, 0.3623], ["N", 0.1667, 0.6667, 0.3491], ["N", 0.3333, 1.0, 0.3491], ["N", 0.1667, 0.1667, 0.3491], ["N", 0.3333, 0.5, 0.3491], ["N", 0.5, 0.8333, 0.3491], ["N", 0.5, 0.3333, 0.3491], ["N", 0.6667, 0.6667, 0.3491], ["N", 0.8333, 1.0, 0.3491], ["N", 0.6667, 0.1667, 0.3491], ["N", 0.8333, 0.5, 0.3491], ["N", 0.0, 0.8333, 0.3491], ["N", 1.0, 0.3333, 0.3491], ["H", 0.3333, 1.0, 0.3282], ["H", 0.1667, 0.1667, 0.3282], ["H", 0.3333, 0.5, 0.3282], ["H", 0.5, 0.8333, 0.3282], ["H", 0.6667, 0.6667, 0.3282], ["H", 0.6667, 0.1667, 0.3282], ["H", 0.8333, 0.5, 0.3282], ["H", 0.0, 0.8333, 0.3282], ["H", 1.0, 0.3333, 0.3282], ["Ga", 0.0045, 0.5007, 0.9986], ["Ga", 0.1665, 0.8315, 0.0014], ["Ga", 0.0008, 0.9959, 0.9997], ["Ga", 0.1629, 0.3332, 0.9976], ["Ga", 0.3351, 0.6675, 0.9999], ["Ga", 0.3365, 0.1656, 0.0049], ["Ga", 0.5014, 0.5028, 0.9984], ["Ga", 0.667, 0.8326, 0.9988], ["Ga", 0.5015, 0.0002, 0.0005], ["Ga", 0.6782, 0.3297, 0.9977], ["Ga", 0.8356, 0.6684, 0.9992], ["Ga", 0.8316, 0.1601, 0.0017], ["N", 0.1694, 0.6664, 0.0133], ["N", 0.3324, 0.9986, 0.0142], ["N", 0.1684, 0.1681, 0.0117], ["N", 0.3311, 0.4959, 0.0124], ["N", 0.5016, 0.8345, 0.0134], ["N", 0.5073, 0.3346, 0.0102], ["N", 0.6684, 0.6654, 0.0129], ["N", 0.8355, 0.9946, 0.0132], ["N", 0.6666, 0.1646, 0.0143], ["N", 0.8374, 0.5016, 0.0118], ["N", 0.0006, 0.8324, 0.0143], ["N", 0.9986, 0.3314, 0.013], ["Ga", 0.1671, 0.6661, 0.053], ["Ga", 0.3332, 0.9984, 0.054], ["Ga", 0.1652, 0.1672, 0.053], ["Ga", 0.3326, 0.4993, 0.0524], ["Ga", 0.5005, 0.8335, 0.0529], ["Ga", 0.5033, 0.3358, 0.0526], ["Ga", 0.6676, 0.6672, 0.0526], ["Ga", 0.8329, 0.9984, 0.053], ["Ga", 0.6665, 0.1666, 0.0534], ["Ga", 0.8345, 0.5008, 0.0522], ["Ga", 0.9994, 0.8328, 0.0534], ["Ga", 1.0, 0.3337, 0.0528], ["N", 0.0, 0.5, 0.0664], ["N", 0.1667, 0.8333, 0.0664], ["N", 0.0, 0.0, 0.0664], ["N", 0.1667, 0.3333, 0.0664], ["N", 0.3333, 0.6667, 0.0664], ["N", 0.3333, 0.1667, 0.0664], ["N", 0.5, 0.5, 0.0664], ["N", 0.6667, 0.8333, 0.0664], ["N", 0.5, 0.0, 0.0664], ["N", 0.6667, 0.3333, 0.0664], ["N", 0.8333, 0.6667, 0.0664], ["N", 0.8333, 0.1667, 0.0664], ["Ga", 0.0, 0.5, 0.1065], ["Ga", 0.1667, 0.8333, 0.1065], ["Ga", 0.0, 0.0, 0.1065], ["Ga", 0.1667, 0.3333, 0.1065], ["Ga", 0.3333, 0.6667, 0.1065], ["Ga", 0.3333, 0.1667, 0.1065], ["Ga", 0.5, 0.5, 0.1065], ["Ga", 0.6667, 0.8333, 0.1065], ["Ga", 0.5, 0.0, 0.1065], ["Ga", 0.6667, 0.3333, 0.1065], ["Ga", 0.8333, 0.6667, 0.1065], ["Ga", 0.8333, 0.1667, 0.1065], ["N", 0.1667, 0.6667, 0.1196], ["N", 0.3333, 1.0, 0.1196], ["N", 0.1667, 0.1667, 0.1196], ["N", 0.3333, 0.5, 0.1196], ["N", 0.5, 0.8333, 0.1196], ["N", 0.5, 0.3333, 0.1196], ["N", 0.6667, 0.6667, 0.1196], ["N", 0.8333, 1.0, 0.1196], ["N", 0.6667, 0.1667, 0.1196], ["N", 0.8333, 0.5, 0.1196], ["N", 0.0, 0.8333, 0.1196], ["N", 1.0, 0.3333, 0.1196], ["Ga", 0.1667, 0.6667, 0.1597], ["Ga", 0.3333, 1.0, 0.1597], ["Ga", 0.1667, 0.1667, 0.1597], ["Ga", 0.3333, 0.5, 0.1597], ["Ga", 0.5, 0.8333, 0.1597], ["Ga", 0.5, 0.3333, 0.1597], ["Ga", 0.6667, 0.6667, 0.1597], ["Ga", 0.8333, 1.0, 0.1597], ["Ga", 0.6667, 0.1667, 0.1597], ["Ga", 0.8333, 0.5, 0.1597], ["Ga", 0.0, 0.8333, 0.1597], ["Ga", 1.0, 0.3333, 0.1597], ["N", 0.0, 0.5, 0.1729], ["N", 0.1667, 0.8333, 0.1729], ["N", 0.0, 0.0, 0.1729], ["N", 0.1667, 0.3333, 0.1729], ["N", 0.3333, 0.6667, 0.1729], ["N", 0.3333, 0.1667, 0.1729], ["N", 0.5, 0.5, 0.1729], ["N", 0.6667, 0.8333, 0.1729], ["N", 0.5, 0.0, 0.1729], ["N", 0.6667, 0.3333, 0.1729], ["N", 0.8333, 0.6667, 0.1729], ["N", 0.8333, 0.1667, 0.1729], ["Ga", 0.0, 0.5, 0.213], ["Ga", 0.1667, 0.8333, 0.213], ["Ga", 0.0, 0.0, 0.213], ["Ga", 0.1667, 0.3333, 0.213], ["Ga", 0.3333, 0.6667, 0.213], ["Ga", 0.3333, 0.1667, 0.213], ["Ga", 0.5, 0.5, 0.213], ["Ga", 0.6667, 0.8333, 0.213], ["Ga", 0.5, 0.0, 0.213], ["Ga", 0.6667, 0.3333, 0.213], ["Ga", 0.8333, 0.6667, 0.213], ["Ga", 0.8333, 0.1667, 0.213], ["N", 0.1667, 0.6667, 0.2261], ["N", 0.3333, 1.0, 0.2261], ["N", 0.1667, 0.1667, 0.2261], ["N", 0.3333, 0.5, 0.2261], ["N", 0.5, 0.8333, 0.2261], ["N", 0.5, 0.3333, 0.2261], ["N", 0.6667, 0.6667, 0.2261], ["N", 0.8333, 1.0, 0.2261], ["N", 0.6667, 0.1667, 0.2261], ["N", 0.8333, 0.5, 0.2261], ["N", 0.0, 0.8333, 0.2261], ["N", 1.0, 0.3333, 0.2261], ["H", 0.3333, 1.0, 0.247], ["H", 0.1667, 0.1667, 0.247], ["H", 0.3333, 0.5, 0.247], ["H", 0.5, 0.8333, 0.247], ["H", 0.6667, 0.6667, 0.247], ["H", 0.6667, 0.1667, 0.247], ["H", 0.8333, 0.5, 0.247], ["H", 0.0, 0.8333, 0.247], ["H", 1.0, 0.3333, 0.247], ["O", 0.0363, 0.827, 0.8092], ["O", 0.6748, 0.3012, 0.6167], ["Si", 0.4096, 0.2424, 0.9022], ["O", 0.301, 0.5902, 0.7548], ["Si", 0.9822, 0.2762, 0.7933], ["O", 0.6581, 0.1968, 0.8451], ["O", 0.9708, 0.1937, 0.6956], ["Si", 0.7723, 0.2209, 0.9456], ["O", 0.7155, 0.9086, 0.8488], ["O", 0.4194, 0.4764, 0.7252], ["Sr", 0.7905, 0.3122, 0.6983], ["O", 0.6282, 0.5061, 0.6202], ["O", 0.6366, 0.8053, 0.962], ["Si", 0.8329, 0.8979, 0.8653], ["Sr", 0.3406, 0.4722, 0.8846], ["Si", 0.8197, 0.5159, 0.7443], ["O", 0.6871, 0.1315, 0.6587], ["O", 0.9713, 0.1541, 0.8176], ["O", 0.9849, 0.0512, 0.8661], ["Si", 0.0703, 0.1845, 0.8449], ["O", 0.9962, 0.9848, 0.6124], ["Si", 0.4934, 0.6697, 0.9505], ["O", 0.8183, 0.9386, 0.6757], ["O", 0.4252, 0.1506, 0.8763], ["O", 0.2452, 0.1953, 0.9009], ["O", 0.5509, 0.7595, 0.7277], ["O", 0.4287, 0.9518, 0.848], ["Si", 0.7123, 0.694, 0.7715], ["O", 0.7526, 0.008, 0.7225], ["O", 0.7622, 0.4637, 0.6635], ["O", 0.0139, 0.976, 0.9621], ["O", 0.4742, 0.0215, 0.9651], ["O", 0.8676, 0.7072, 0.6109], ["O", 0.415, 0.514, 0.6191], ["Si", 0.8853, 0.029, 0.7034], ["O", 0.4359, 0.1719, 0.8225], ["O", 0.0478, 0.5496, 0.6161], ["O", 0.2208, 0.5207, 0.6507], ["O", 0.7949, 0.8686, 0.8974], ["O", 0.1705, 0.4859, 0.9164], ["Sr", 0.963, 0.1383, 0.6451], ["O", 0.7636, 0.858, 0.7643], ["Si", 0.004, 0.8448, 0.6208], ["Si", 0.3395, 0.1989, 0.644], ["O", 0.1564, 0.8842, 0.6984], ["O", 0.7334, 0.3246, 0.9621], ["O", 0.6507, 0.1263, 0.9234], ["Si", 0.0744, 0.4083, 0.942], ["O", 0.117, 0.3286, 0.8594], ["Sr", 0.7167, 0.378, 0.8056], ["O", 0.2081, 0.7573, 0.6564], ["Si", 0.0127, 0.8342, 0.9507], ["O", 0.8777, 0.5683, 0.833], ["Si", 0.4436, 0.6066, 0.7433], ["Si", 0.6576, 0.8998, 0.7471], ["O", 0.7604, 0.6765, 0.8017], ["Si", 0.6719, 0.1475, 0.6266], ["Sr", 0.0686, 0.034, 0.7841], ["Sr", 0.6745, 0.0264, 0.8131], ["O", 0.6851, 0.3581, 0.7412], ["O", 0.4989, 0.2879, 0.6551], ["Si", 0.6474, 0.3983, 0.6406], ["O", 0.0977, 0.4273, 0.8044], ["Si", 0.8948, 0.7147, 0.8236], ["O", 0.0145, 0.8355, 0.6543], ["Sr", 0.0103, 0.105, 0.921], ["O", 0.97, 0.9561, 0.717], ["Si", 0.3137, 0.7782, 0.8489], ["Sr", 0.3494, 0.5623, 0.8077], ["Sr", 0.5771, 0.8548, 0.674], ["Sr", 0.4425, 0.2857, 0.7435], ["Si", 0.1719, 0.8799, 0.6657], ["O", 0.5959, 0.6503, 0.662], ["O", 0.5016, 0.5316, 0.9614], ["O", 0.5004, 0.6699, 0.9177], ["Sr", 0.8158, 0.6853, 0.6895], ["O", 0.4005, 0.9275, 0.9135], ["O", 0.8646, 0.6977, 0.9614], ["O", 0.919, 0.2987, 0.9279], ["O", 0.8764, 0.7886, 0.852], ["Sr", 0.1575, 0.9503, 0.8741], ["O", 0.3559, 0.6719, 0.9624], ["Si", 0.1331, 0.9819, 0.7218], ["O", 0.7563, 0.6291, 0.7459], ["O", 0.1451, 0.8279, 0.9642], ["Sr", 0.1426, 0.7198, 0.7764], ["O", 0.9029, 0.5515, 0.7156], ["O", 0.9037, 0.5388, 0.772], ["O", 0.314, 0.2431, 0.7853], ["O", 0.1958, 0.1547, 0.8341], ["O", 0.8124, 0.164, 0.6116], ["O", 0.2618, 0.2911, 0.6534], ["O", 0.1488, 0.86, 0.6098], ["O", 0.1458, 0.3315, 0.6118], ["Sr", 0.7049, 0.6255, 0.9184], ["O", 0.4392, 0.177, 0.9299], ["Si", 0.2647, 0.4177, 0.6345], ["O", 0.5793, 0.9469, 0.7671], ["Si", 0.3486, 0.2566, 0.8177], ["O", 0.0494, 0.5125, 0.9619], ["O", 0.0223, 0.2214, 0.766], ["O", 0.3933, 0.6967, 0.8595], ["O", 0.0287, 0.8344, 0.9181], ["O", 0.2734, 0.0425, 0.6565], ["Si", 0.5803, 0.6213, 0.6302], ["Si", 0.1931, 0.6382, 0.633], ["Si", 0.4839, 0.0582, 0.9332], ["O", 0.2327, 0.1471, 0.7185], ["O", 0.1403, 0.9185, 0.7506], ["O", 0.4252, 0.4111, 0.8294], ["O", 0.8005, 0.1207, 0.9654], ["O", 0.8263, 0.2502, 0.7944], ["O", 0.5404, 0.6148, 0.7712], ["O", 0.5319, 0.0243, 0.613], ["Si", 0.4947, 0.1246, 0.8493], ["O", 0.3247, 0.7118, 0.6124], ["O", 0.2575, 0.722, 0.8186], ["Sr", 0.2026, 0.7173, 0.9247], ["O", 0.3379, 0.1982, 0.6115], ["Sr", 0.0402, 0.4997, 0.8482], ["Sr", 0.574, 0.8842, 0.8908], ["Sr", 0.163, 0.3376, 0.7282], ["O", 0.185, 0.7452, 0.8697], ["O", 0.5153, 0.4062, 0.8994], ["O", 0.1238, 0.3142, 0.9601], ["O", 0.6341, 0.7641, 0.6128]]}, "definitions": "The barrier for holes is the channel's valence edge less the insulator's, and that for electrons is the insulator's conduction edge less the channel's. By our own rule, the glass's valence edge passes over one filled level for every 20 anions, which in oxides usually puts it 0.2 to 0.7 eV under the highest, and with nitrogen can put it further. Its conduction edge passes over up to as many empty levels that are spread over fewer than ten atoms.", "run_times": ["r²SCAN and HSE06 on the channel's crystal (4 atoms): 11 s on 16 vCPUs (Intel Xeon).", "melt, quench and vibrations of the glass with PET-MAD, 6 runs (112 atoms): 1,061 to 1,990 s each on 4 vCPUs (AMD EPYC, Intel Xeon).", "r²SCAN relaxation of the glass in the DFT code, 6 runs (112 atoms): 178 to 519 s each on 16 vCPUs (AMD EPYC, Intel Xeon).", "levels of the glass in the DFT code, once with HSE06 and twice with dielectric-dependent PBE0, 6 runs (112 atoms): 252 to 807 s each on 16 vCPUs (AMD EPYC).", "melt and quench of the insulator on the channel with PET-MAD, 10 runs (294 atoms): 1,393 to 2,003 s each on 16 vCPUs (AMD EPYC).", "r²SCAN relaxation of the stack in the DFT code, 10 runs (384 atoms): 543 to 762 s each on 16 vCPUs (AMD EPYC, Intel Xeon)."]}